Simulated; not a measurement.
{"formula": "CsMg2Zn2P3", "space_group": "Pmmm", "property": "Bader charges", "method": {"name": "r²SCAN, with Bader's analysis of the density", "program": "our DFT code", "known_error": "In our tests on over 100 crystals, our DFT code's and VASP's mean charges of an element differed by 0.01 e in the median, and by about 0.3 e at most, in perchlorates, where our DFT code's match a calculation with all the electrons."}, "notes": ["Sites are numbered by element in the order of the structure's list, and are given only where an element's atoms differ by 0.05 e or more.", "A Bader charge is not an oxidation state: in a salt it's usually smaller, and in an alloy it also counts how the atoms share the space.", "Our own script averages the atoms' charges, and gives any maximum of the density on a bond between two like atoms of a non-metal or metalloid to those atoms.", "The remaining notes are on the crystal's structure and ground state.", "The gap in r²SCAN is typically 20 to 30% too narrow, by our tests."], "structure": {"cell": {"a": 4.092, "b": 4.32, "c": 10.518}, "sites": [["Cs", "1a", 0, 0, 0], ["Mg", "2s", 0.5, 0, 0.3483], ["Zn", "2r", 0, 0.5, 0.345], ["P", "1c", 0, 0, 0.5], ["P", "2t", 0.5, 0.5, 0.2266]], "relaxed_in": "r²SCAN", "starting_structure": "a calculated one from the Open Quantum Materials Database"}, "values": {"mean_charges_e": {"Cs": 0.78, "Mg": 1.63, "Zn": 0.49, "P": -1.68}, "charges_of_unlike_sites_e": {"P1": -1.87, "P2": -1.58}, "mean_basin_volumes_Å3": {"Cs": 37.5, "Mg": 6.1, "Zn": 16.1, "P": 34.6}}, "ground_state": {"method": "r²SCAN", "program": "our DFT code", "energy_above_hull_meV_per_atom": 0, "magnetic_order": "none"}, "run_times": {"this_property": ["Our DFT code, r²SCAN single point with Bader charges (8 atoms, 210 k-points): 17 s on 4 vCPUs (Intel Xeon)."]}}